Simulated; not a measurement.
{"film": "amorphous In–Ga–Zn oxide (In:Ga:Zn = 2:1:1)", "defect": "one added H", "series": "Added H atoms in amorphous In–Ga–Zn oxide (In:Ga:Zn = 2:1:1), from site to site", "method": "Plane-wave PAW DFT in our DFT code, at the one k-point (¼, ¼, ¼) and at the film's own fixed lattice. r²SCAN found the structures, with the middle of a smooth cutoff at 330 eV in the searches and then at 540 eV. HSE06, DD-PBE0 and HISS are single points at those structures, at 510 eV. DD-PBE0 has 1/ε∞ = 0.267 of exact exchange, by the film's calculated ε∞, and HISS is a double range-separated hybrid. An even number of electrons was relaxed without spin, and then tested for a lower magnetic state in r²SCAN, but in the hybrids only at saddles with a narrow gap. \"HSE06, relaxed\" is no single point, but has each structure converged again in HSE06. At each charge DFT relaxed starting structures about the site, and for a full shell that stayed there a learned potential proposed more. The lowest form at the site was taken, which needn't be the lowest in the cell. Where hops were searched, it then settled, step by step, into any lower minimum that it reaches with its electrons kept, either over less than 0.2 eV or, if that minimum is no hop away, by a way no higher than its lowest hop. Values are for the settled form unless they say otherwise. H was searched throughout one sphere, of radius 3.5 Å about an O, so its forms lie at different places. At +1 it's a hydroxyl. At −1 it was searched as H⁻ on metal, and separately as a hydroxyl beside two electrons that metals trap within 4.2 Å of the H, and a level takes the lower of those in each method unless it says otherwise. That second search mostly began by drawing two metals together as the O between them made way. It had no learned potential, hops or settling, so how fast its form arises is unknown, and charge 0 wasn't started from it. A hop moves an O or H by over 1.5 Å to another site, or changes what an H is bonded to. It keeps any trapped electrons at every minimum and saddle on its way, and in r²SCAN has a barrier back of at least 0.15 eV. Its barrier is r²SCAN's highest saddle over the start, with no zero-point energy or correction for images. Where it has several, those within 0.1 eV of that one were tested too, and some lower ones, as where its prefactor is large. Its rate adds the waiting time over any of them that lengthens the wait by a quarter or more in some method. An untested one may still be the slowest. A rate is along that one way, and counts no time in any minimum but the start. A hop's end may fall further. A single hop may be undone, so these aren't the activation energies of diffusion. Climbing-image nudged elastic bands (NEBs) ran towards the likeliest neighbouring minima. A saddle was sought at each hump, and any that converged was relaxed down both sides, until saddles, or NEBs with no hump, joined the two ends, or a few rounds had run. The lowest hops found are given, with each sort of end in turn. Rates are from harmonic transition-state theory with quantum modes and no thermal expansion, times Skodje and Truhlar's tunnelling factor for a parabolic barrier. A prefactor is one saddle's rate divided by exp(−barrier/kT), so it includes the zero-point energy, which the barrier leaves out. Every method's rate has r²SCAN's prefactor, in which any other mode within 15 cm⁻¹ of zero counts as 15. The modes are the whole cell's, at the lower cutoff. Structures and charges are r²SCAN's. In, Ga and Zn count as bonded to O within 2.65, 2.35 and 2.5 Å, and to H within 2.45, 2.2 and 2.25. A bond to O is broken or made if it passes that by 0.15 Å on both sides. Coordinates are in Å from the O, the vacant site, the H or the middle of two H.", "film's_making": "The film is modelled by 8 cubic, periodic and stoichiometric cells of 171 atoms, with no surface and no hydrogen of their own. A learned potential cooled each from a melt, at 10 K/ps from 1,900 to 700 K, at no pressure. r²SCAN relaxed the cells to zero pressure, though a cube keeps a shear stress of about 1 GPa, and aged them: it put a vacancy (neutral, and +2) or a proton at each O, or a hydride beside each metal atom, relaxed, undid that and relaxed again, and kept any form that was over 0.04 eV lower with no O–O or metal–metal bond. A wider search can still find lower ones. A sputtered or ALD film isn't made so, and its structure may differ.", "known_errors": "At 34 sites r²SCAN's search was repeated with twice the effort and another seed. Of their 50 lowest barriers, 37 stayed within 0.05 eV. The rest moved by a median of 24%, and three several-fold, mostly as the defect began in another form. At the full cutoff and with opposite finite differences, 12 hops' r²SCAN prefactors moved by 0.08 of a decade (root mean square; 20%), but the harmonic approximation itself wasn't tested. Converged again in cells eight times as large, in r²SCAN at the lower cutoff, 61 barriers moved by 0.10 eV (root mean square; 12% of their mean), and most where the defect rearranges the film widely. Nine more had saddles whose filled level lay over r²SCAN's conduction edge or within 0.3 eV of it, and at least four of those ionised. Even with their electrons kept at the defect, the nine fell by 25% on average (17% in HSE06 at those structures), and two by over 75%. At the same structures, 31 r²SCAN barriers differed in VASP by 0.05 eV (root mean square; 6%). Against the RPA at the same structures, 36 barriers of defects with H were on average 12% lower in r²SCAN, and 7 to 8% in HSE06 and DD-PBE0, while HISS's scattered by 12%. For 24 of bare vacancies, the root mean square difference was 5% in HSE06 and DD-PBE0, 10% in r²SCAN and 14% in HISS. ", "lab_check": "We found no measurement of single hops in a film, or of H⁻'s, so only H⁺'s long-range diffusion was tested. For H⁺ in crystalline In₂O₃, HSE06's diffusivity at 450 °C was 6 times the measured one, within our bar of 30 times, but its activation energy was 44% (0.21 eV) too high, which misses our bar of 25%. In amorphous InGaZnO₄, HSE06's diffusivity (a geometric mean of eight cells) was off from four measured ones by a factor of 12 (from the logarithms' root mean square), within the bar of 30, being about 12 times too low at 100 °C and 19 times too high at 400. Its activation energy was 54% (0.44 eV) over the slope through those four, which misses the bar of 25%, and the other methods' were 46 to 68% over. The search was widened after the first comparison, in which HSE06 had a factor of 14 and 61%. The four are from one study, by way of a later paper's figure, of films rich in H whose ratio we took to be 1:1:1, and don't lie on one line: deuterium's slope up to 200 °C is 0.89 eV, and H's from 300 °C is 1.29. In crystalline ZnO, where we set no bar as measured slopes disagree, HSE06's diffusivity at 300 °C was about 85 times two measured ones, which traps may lower. Models of films' anneals and transistors' drift that were built on like calculations have missed their tests against measurements.", "cell": {"atoms": "In36 Ga18 Zn18 O99", "side_Å": 12.94, "film's_density_g/cm³": 6.1}, "site": "cell 8, site 120, an O that was chosen at random, apart from its cell's others", "charges": [{"charge": "+1", "start": {"hydrogen_is": "a hydroxyl", "hydrogen": [{"nearest_O_Å": 0.997, "next_O_Å": 1.65, "between_those_O_Å": 2.64, "nearest_O's_metals": "Ga at 1.85 Å (4 O), In at 2.14 Å (6 O)", "Bader_charge_e": 0.63}]}, "search": "19 relaxations at neighbouring places, 31 NEBs and 34 saddles, after pooling with another search in this cell", "hops": [{"hop": "the proton moves to another O", "saddles_on_the_way": 5, "at_the_highest": "H turns on its O", "H_moves_Å": [2.64], "film's_change": {"furthest_move": "Ga by 1.12 Å", "move_over_0.5_Å": "1 Ga, 1 O and 1 Zn", "bonds_broken": "1 In–O, 1 Ga–O and 2 Zn–O", "bonds_made": "1 In–O, 1 Ga–O and 2 Zn–O"}, "saddle": {"its_unstable_mode_moves_most": "H", "hydrogen": [{"nearest_O_Å": 0.975, "next_O_Å": 2.08, "between_those_O_Å": 2.76, "nearest_O's_metals": "Ga at 1.86 Å (4 O), In at 2.19 Å (6 O)", "Bader_charge_e": 0.56}], "atoms_within_3.5_Å_of_the_moving_H_xyz": "H 0.00 0.00 0.00; O 0.42 0.78 -0.40; O -0.82 -0.07 1.90; Ga -0.56 0.46 -1.95; O 1.18 -1.54 0.77; In 1.17 0.79 1.65; O -0.14 -1.35 -2.04; In -0.72 -2.07 1.62; In 1.75 -1.91 -1.20; O -2.33 0.70 -1.85; O 0.18 2.55 2.30; O 3.22 0.57 1.10", "imaginary_wavenumber_cm⁻¹": 460}, "end": {"hydrogen_is": "a hydroxyl", "hydrogen": [{"nearest_O_Å": 1.024, "next_O_Å": 1.54, "between_those_O_Å": 2.56, "nearest_O's_metals": "In at 2.14 Å (5 O), In at 2.17 Å (6 O), In at 2.36 Å (6 O)", "Bader_charge_e": 0.6}]}, "barrier_eV": {"r²SCAN": 1.08, "HSE06": 1.06, "DD-PBE0": 1.05, "HISS": 0.96, "HSE06, relaxed": 1.06}, "barrier's_range_across_methods": {"eV": 0.12, "percent_of_their_mean": 12}, "zero-point_change_eV": 0.04, "rates": {"100 °C": {"prefactor_THz": 0.37, "log10_of_the_rate_per_second": {"r²SCAN": -3.1, "HSE06": -2.8, "DD-PBE0": -2.6, "HISS": -1.4, "HSE06, relaxed": -2.8}, "range_in_decades": 1.7, "H's_rate_over_D's": 1.1}, "250 °C": {"prefactor_THz": 0.52, "log10_of_the_rate_per_second": {"r²SCAN": 1.3, "HSE06": 1.5, "DD-PBE0": 1.6, "HISS": 2.5, "HSE06, relaxed": 1.5}, "range_in_decades": 1.2, "H's_rate_over_D's": 1.2}, "400 °C": {"prefactor_THz": 0.62, "log10_of_the_rate_per_second": {"r²SCAN": 3.7, "HSE06": 3.8, "DD-PBE0": 3.9, "HISS": 4.6, "HSE06, relaxed": 3.8}, "range_in_decades": 0.9, "H's_rate_over_D's": 1.2}}}, {"hop": "the proton moves to another O", "saddles_on_the_way": 4, "H_moves_Å": [2.45], "film's_change": {"furthest_move": "Ga by 1.00 Å", "move_over_0.5_Å": "1 Ga, 2 O and 2 Zn", "bonds_broken": "1 Ga–O and 2 Zn–O", "bonds_made": "1 In–O, 1 Ga–O and 3 Zn–O"}, "saddle": {"its_unstable_mode_moves_most": "H", "hydrogen": [{"nearest_O_Å": 1.231, "next_O_Å": 1.27, "between_those_O_Å": 2.42, "nearest_O's_metals": "In at 2.16 Å (5 O), In at 2.23 Å (6 O), In at 2.25 Å (6 O)", "Bader_charge_e": 0.61}], "atoms_within_3.5_Å_of_the_moving_H_xyz": "H 0.00 0.00 0.00; O -0.07 0.36 1.17; O 0.24 -0.89 -0.87; In 0.75 -1.72 1.04; O -2.04 1.12 -1.07; In -1.77 1.67 0.88; Ga -0.85 -1.62 -2.15; O 1.54 2.40 0.20; O -1.27 -2.30 1.41; In 1.04 1.92 2.32; O 2.77 0.25 -1.83; O 2.87 -1.73 0.58; O -3.30 0.20 1.15", "imaginary_wavenumber_cm⁻¹": 1244}, "end": {"hydrogen_is": "a hydroxyl", "hydrogen": [{"nearest_O_Å": 1.01, "next_O_Å": 1.61, "between_those_O_Å": 2.5, "nearest_O's_metals": "In at 2.21 Å (6 O), In at 2.25 Å (5 O), In at 2.26 Å (6 O)", "Bader_charge_e": 0.62}]}, "end_over_the_start_eV": {"r²SCAN": 0.52, "HSE06": 0.54, "DD-PBE0": 0.54, "HISS": 0.54, "HSE06, relaxed": 0.54}, "barrier_eV": {"r²SCAN": 1.09, "HSE06": 1.1, "DD-PBE0": 1.1, "HISS": 1.07, "HSE06, relaxed": 1.1}, "barrier's_range_across_methods": {"eV": 0.03, "percent_of_their_mean": 3}, "zero-point_change_eV": -0.09, "rates": {"100 °C": {"prefactor_THz": 89.0, "log10_of_the_rate_per_second": {"r²SCAN": -0.8, "HSE06": -0.9, "DD-PBE0": -0.9, "HISS": -0.5, "HSE06, relaxed": -0.9}, "range_in_decades": 0.4, "H's_rate_over_D's": 6.4}, "250 °C": {"prefactor_THz": 21.0, "log10_of_the_rate_per_second": {"r²SCAN": 2.8, "HSE06": 2.8, "DD-PBE0": 2.7, "HISS": 3.0, "HSE06, relaxed": 2.7}, "range_in_decades": 0.3, "H's_rate_over_D's": 3.2}, "400 °C": {"prefactor_THz": 11.0, "log10_of_the_rate_per_second": {"r²SCAN": 4.9, "HSE06": 4.8, "DD-PBE0": 4.8, "HISS": 5.0, "HSE06, relaxed": 4.8}, "range_in_decades": 0.2, "H's_rate_over_D's": 2.4}}}, {"hop": "the proton moves to another O", "saddles_on_the_way": 1, "H_moves_Å": [2.95], "film's_change": {"furthest_move": "O by 0.46 Å", "bonds_made": "1 In–O"}, "saddle": {"its_unstable_mode_moves_most": "H", "hydrogen": [{"nearest_O_Å": 1.164, "next_O_Å": 1.33, "between_those_O_Å": 2.49, "nearest_O's_metals": "Ga at 1.86 Å (4 O), Zn at 2.22 Å (5 O), In at 2.28 Å (6 O)", "Bader_charge_e": 0.62}], "atoms_within_3.5_Å_of_the_moving_H_xyz": "H 0.00 0.00 0.00; O 0.08 0.56 -1.02; O -0.04 -0.71 1.12; Ga 1.08 -0.80 -1.79; Zn 0.43 2.38 0.21; O -2.41 -0.30 -0.82; In -2.18 -0.74 1.27; O 2.10 1.50 0.90; O 2.42 -1.33 -0.68; Ga 1.13 -1.60 2.23; In -1.59 1.03 -2.48; O -1.38 2.86 0.59; O 0.38 -2.48 -2.16", "imaginary_wavenumber_cm⁻¹": 796}, "end": {"hydrogen_is": "a hydroxyl", "hydrogen": [{"nearest_O_Å": 0.977, "next_O_Å": 1.97, "between_those_O_Å": 2.91, "nearest_O's_metals": "Ga at 1.86 Å (4 O), In at 2.28 Å (6 O)", "Bader_charge_e": 0.6}]}, "end_over_the_start_eV": {"r²SCAN": 0.2, "HSE06": 0.28, "DD-PBE0": 0.29, "HISS": 0.37, "HSE06, relaxed": 0.28}, "barrier_eV": {"r²SCAN": 1.1, "HSE06": 1.22, "DD-PBE0": 1.24, "HISS": 1.35, "HSE06, relaxed": 1.23}, "barrier's_range_across_methods": {"eV": 0.25, "percent_of_their_mean": 20}, "zero-point_change_eV": -0.13, "rates": {"100 °C": {"prefactor_THz": 940.0, "log10_of_the_rate_per_second": {"r²SCAN": 0.1, "HSE06": -1.6, "DD-PBE0": -1.8, "HISS": -3.3, "HSE06, relaxed": -1.6}, "range_in_decades": 3.4, "H's_rate_over_D's": 3.9}, "250 °C": {"prefactor_THz": 310.0, "log10_of_the_rate_per_second": {"r²SCAN": 3.9, "HSE06": 2.7, "DD-PBE0": 2.5, "HISS": 1.5, "HSE06, relaxed": 2.7}, "range_in_decades": 2.4, "H's_rate_over_D's": 2.6}, "400 °C": {"prefactor_THz": 180.0, "log10_of_the_rate_per_second": {"r²SCAN": 6.0, "HSE06": 5.1, "DD-PBE0": 4.9, "HISS": 4.1, "HSE06, relaxed": 5.1}, "range_in_decades": 1.9, "H's_rate_over_D's": 2.1}}}]}, {"charge": "−1", "start": {"hydrogen_is": "H on metal", "hydrogen": [{"nearest_O_Å": 2.35, "its_metals": "In at 1.84 Å (5 O), Ga at 1.89 Å (5 O)", "Bader_charge_e": -0.45}]}, "search": "22 relaxations at neighbouring places, 17 NEBs and 25 saddles", "ionising": "It can give electrons to the conduction band, as it becomes a hydroxyl. In r²SCAN the lowest such way found has its top 1.20 eV over the start. That is only an upper bound, and has no rate, since the band lies well over its true edge at this k-point.", "hops": [{"hop": "H moves among the metals", "saddles_on_the_way": 2, "H_moves_Å": [3.73], "film's_change": {"furthest_move": "O by 0.99 Å", "move_over_0.5_Å": "3 O and 3 Zn", "bonds_broken": "1 In–O, 1 Ga–O and 6 Zn–O", "bonds_made": "1 In–O and 4 Zn–O"}, "saddle": {"its_unstable_mode_moves_most": "H", "hydrogen": [{"nearest_O_Å": 2.263, "its_metals": "Zn at 1.67 Å (3 O), In at 1.95 Å (5 O)", "Bader_charge_e": -0.42}], "atoms_within_3.5_Å_of_the_moving_H_xyz": "H 0.00 0.00 0.00; Zn -1.40 -0.77 0.48; In 0.43 -0.77 -1.74; O 1.91 0.73 -0.96; O -0.31 -2.38 -0.39; O -0.72 2.39 -0.22; Ga 1.10 2.29 -0.20; O -2.43 0.36 -0.93; O -1.55 -0.63 2.37; In 0.75 -0.30 3.07; Zn 1.18 -2.93 0.66; Ga -1.97 2.07 -1.65; In 3.34 -0.08 0.32; O 0.73 -2.30 2.49; O -1.39 -1.70 -2.71; O 2.66 0.23 2.25", "imaginary_wavenumber_cm⁻¹": 57}, "end": {"hydrogen_is": "H on metal", "hydrogen": [{"nearest_O_Å": 2.428, "its_metals": "Zn at 1.70 Å (3 O), In at 1.96 Å (5 O)", "Bader_charge_e": -0.46}]}, "barrier_eV": {"r²SCAN": 1.09, "HSE06": 1.05, "DD-PBE0": 1.05, "HISS": 1.08}, "barrier's_range_across_methods": {"eV": 0.04, "percent_of_their_mean": 4}, "zero-point_change_eV": 0.0, "rates": {"100 °C": {"prefactor_THz": 8.9, "log10_of_the_rate_per_second": {"r²SCAN": -1.8, "HSE06": -1.3, "DD-PBE0": -1.3, "HISS": -1.6}, "range_in_decades": 0.6, "H's_rate_over_D's": 1.0}, "250 °C": {"prefactor_THz": 10.0, "log10_of_the_rate_per_second": {"r²SCAN": 2.5, "HSE06": 2.9, "DD-PBE0": 2.9, "HISS": 2.7}, "range_in_decades": 0.4, "H's_rate_over_D's": 1.0}, "400 °C": {"prefactor_THz": 11.0, "log10_of_the_rate_per_second": {"r²SCAN": 4.9, "HSE06": 5.2, "DD-PBE0": 5.2, "HISS": 5.0}, "range_in_decades": 0.3, "H's_rate_over_D's": 1.0}}}, {"hop": "from H on metal to a hydroxyl", "saddles_on_the_way": 1, "H_moves_Å": [2.83], "film's_change": {"furthest_move": "Zn by 0.53 Å", "move_over_0.5_Å": "1 Zn and 1 O", "bonds_broken": "1 In–O"}, "saddle": {"its_unstable_mode_moves_most": "H", "hydrogen": [{"nearest_O_Å": 1.413, "next_O_Å": 2.52, "between_those_O_Å": 3.12, "nearest_O's_metals": "Zn at 1.91 Å (4 O), In at 2.12 Å (6 O), In at 2.18 Å (6 O)", "its_metals": "In at 1.79 Å (4 O)", "Bader_charge_e": 0.0}], "atoms_within_3.5_Å_of_the_moving_H_xyz": "H 0.00 0.00 0.00; O 1.22 0.31 -0.65; In -0.02 -1.45 1.06; O -1.37 2.04 -0.54; In 0.02 1.13 -2.27; O 1.29 -0.17 2.34; Ga -2.14 1.51 1.17; Zn 2.21 1.93 -0.42; O 1.36 -2.65 -0.15; O -1.85 -0.01 -2.36; Ga -2.00 -1.77 -1.47; In 2.37 -1.24 -1.54; Ga 0.89 1.64 2.54; O -1.51 -2.88 -0.07; O 1.24 2.83 1.12; O -0.92 1.77 2.62; O -0.40 -2.36 -2.38; O -2.73 -0.21 2.02; O 1.31 -0.26 -3.20", "imaginary_wavenumber_cm⁻¹": 1269}, "end": {"hydrogen_is": "a hydroxyl", "hydrogen": [{"nearest_O_Å": 1.007, "next_O_Å": 1.58, "between_those_O_Å": 2.59, "nearest_O's_metals": "Zn at 1.98 Å (4 O), In at 2.13 Å (6 O), In at 2.43 Å (6 O)", "Bader_charge_e": 0.62}], "trapped_electrons": {"of_the_highest_filled_level": "In with 4 O has 27% (and gains 0.82 e), Ga with 5 O has 4% (and gains 0.06 e)", "closest_of_those_metals": "In–Ga at 2.99 Å, against 3.30 in the perfect film"}}, "end_over_the_start_eV": {"r²SCAN": 0.18, "HSE06": 0.13, "DD-PBE0": 0.18, "HISS": 0.37}, "barrier_eV": {"r²SCAN": 1.29, "HSE06": 1.31, "DD-PBE0": 1.34, "HISS": 1.5}, "barrier's_range_across_methods": {"eV": 0.21, "percent_of_their_mean": 16}, "zero-point_change_eV": -0.06, "rates": {"100 °C": {"prefactor_THz": 290.0, "log10_of_the_rate_per_second": {"HSE06": -3.2, "DD-PBE0": -3.6, "HISS": -5.8}, "range_in_decades": 2.6, "H's_rate_over_D's": 3.5}, "250 °C": {"prefactor_THz": 110.0, "log10_of_the_rate_per_second": {"HSE06": 1.4, "DD-PBE0": 1.1, "HISS": -0.4}, "range_in_decades": 1.9, "H's_rate_over_D's": 2.0}, "400 °C": {"prefactor_THz": 77.0, "log10_of_the_rate_per_second": {"HSE06": 4.1, "DD-PBE0": 3.9, "HISS": 2.6}, "range_in_decades": 1.4, "H's_rate_over_D's": 1.7}}, "notes": ["At the saddle, in r²SCAN, the highest filled level lies over the conduction edge or within 0.3 eV of it, so in a larger cell the band may take its electrons.", "At the end, in r²SCAN and HSE06, the highest filled level lies over the conduction edge or within 0.3 eV of it, so in a larger cell the band may take its electrons."]}], "notes": ["At the start, relaxing in HSE06 led to another structure, with a move of 0.7 Å, so that has no value."]}], "note_on_the_runs": "A run of rough relaxations has up to four, with the time of all and the steps of the longest.", "run_times": ["rough r²SCAN relaxations of a search, in our DFT code, 11 runs (172 atoms): 127 to 639 s each on 8 vCPUs (AMD EPYC).", "rough r²SCAN bands, with their saddles and descents, in our DFT code, 48 runs (172 atoms): 160 to 2,278 s each on 8 vCPUs (AMD EPYC, AMD EPYC 9755, Intel Xeon).", "a rough r²SCAN saddle and its descents, in our DFT code (172 atoms): 409 s on 4 vCPUs (Intel Xeon).", "rough r²SCAN relaxations of a search, in our DFT code (172 atoms): 304 s on 4 vCPUs (AMD EPYC 9755).", "r²SCAN saddle search and single point, in our DFT code, 6 runs (172 atoms): 276 to 730 s each on 8 vCPUs (AMD EPYC, AMD EPYC 9845, Intel Xeon).", "single points in HSE06, DD-PBE0, HISS, with the search for lower states, in our DFT code, 7 runs (172 atoms): 38 to 58 s each on one H200.", "HSE06 saddle search and single point, in our DFT code, 4 runs (172 atoms): 30 to 40 s each on one H200.", "r²SCAN relaxation and single point, in our DFT code, 5 runs (172 atoms): 262 to 442 s each on 8 vCPUs (AMD EPYC, AMD EPYC 9755, Intel Xeon).", "HSE06 relaxation and single point, in our DFT code, 2 runs (172 atoms): 25 to 30 s each on one H100.", "the whole cell's rough r²SCAN force constants, by finite differences, in our DFT code, 3 runs (172 atoms): 201 to 240 s each on one H100.", "the whole cell's rough r²SCAN force constants, by finite differences, in our DFT code, 5 runs (172 atoms): 173 to 221 s each on one H200.", "HSE06 relaxation and single point, in our DFT code, 3 runs (172 atoms): 21 to 40 s each on one H200.", "single points in HSE06, DD-PBE0, HISS, with the search for lower states, in our DFT code, 3 runs (172 atoms): 40 to 103 s each on one H100.", "HSE06 saddle search and single point, in our DFT code (172 atoms): 30 s on one H100.", "single points in r²SCAN, HSE06, DD-PBE0, HISS, with the search for lower states, in our DFT code, 2 runs (172 atoms): 45 to 47 s each on one H100."]}